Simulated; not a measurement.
{"formula": "Pt7Cu4", "space_group": "P1", "property": "orbital make-up of the electronic states", "method": {"name": "r²SCAN, with Löwdin's projections of the states", "program": "our DFT code", "known_error": "In our tests on 61 crystals, our DFT code and VASP agreed within 0.05 eV on a centre and 1 point on a share nine times in ten, but another choice of orbitals often changes a share by 10 to 60% of itself, and typically moves a centre by 0.1 eV, or by 0.3 for an early metal's d and 0.7 for a metal's p."}, "notes": ["Our DFT code projects the states on free atoms' orbitals, made orthogonal by Löwdin's method, and our own script averages over energy, so counts and shares are approximate.", "A shell's centre is the mean energy of the middle 80% of its filled states, over all its element's atoms, and its marks are the means around their 10% and 90% points. Its count includes its share of the bonds, so a formally empty shell has one too.", "Energies are from the Fermi level, and states are counted down to −12 eV. A shell may have gaps between its marks, so its centre is a mean and needn't be a level. Weight in a distant band can pull a mark far out, and the centre too.", "Densities of states are of both spins, and are converged to about 5%, except beside narrow peaks and in dips. Those at the Fermi level are averaged over about 0.1 eV, so beside a steep edge they take in its tail.", "The rest of the states lies in shells that aren't named, such as most elements' outer s, or in no orbital, as between the atoms. Most metals' empty p shells aren't projected on, so their neighbours' counts and shares take in part of that weight.", "These states are calculated without spin–orbit coupling, which would split Pt 5d."], "caution": "The crystal's structure or ground state is in some doubt; see the notes after the results.", "values": {"filled_shells": {"Pt 5d": {"electrons_per_atom": 9.0, "centre_eV": -3.35, "lower_mark_eV": -5.9, "upper_mark_eV": -0.6}, "Cu 3d": {"electrons_per_atom": 9.7, "centre_eV": -2.38, "lower_mark_eV": -4.2, "upper_mark_eV": -1.0}}, "states_at_the_fermi_level_per_eV_per_atom": 1.0, "mean_states_per_eV_per_atom_in_ranges_from_the_fermi_level": {"−1.5 to 0 eV": 1.41, "−0.3 to 0 eV": 1.14, "0 to 0.3 eV": 0.71, "0 to 1.5 eV": 0.4}, "shares_at_the_fermi_level_percent": {"Pt 5d": 81, "Cu 3d": 12, "the rest": 7}, "states_at_the_fermi_level_per_eV_per_atom_of_its_element": {"Pt 5d": 1.27, "Cu 3d": 0.33}}, "structure": {"cell": {"a": 4.693, "b": 4.689, "c": 7.184, "alpha": 96.11, "beta": 90.19, "gamma": 99.7}, "sites": [["Pt", "1a", 0, 0, 0], ["Pt", "1a", 0.0825, 0.5364, 0.1896], ["Pt", "1a", 0.1786, 0.0848, 0.3668], ["Pt", "1a", 0.3642, 0.1706, 0.7175], ["Pt", "1a", 0.4567, 0.7195, 0.903], ["Pt", "1a", 0.6303, 0.8096, 0.2833], ["Pt", "1a", 0.907, 0.4514, 0.8057], ["Cu", "1a", 0.2725, 0.628, 0.5449], ["Cu", "1a", 0.5434, 0.267, 0.0911], ["Cu", "1a", 0.7237, 0.3583, 0.4546], ["Cu", "1a", 0.8155, 0.9023, 0.6333]], "relaxed_in": "r²SCAN", "starting_structure": "a calculated one from the Alexandria database"}, "ground_state": {"method": "r²SCAN", "program": "our DFT code", "energy_above_hull_meV_per_atom": 50, "magnetic_order": "none"}, "notes_on_the_results": {"notes": ["Within 1.5 eV of the Fermi level the density of states, per eV and atom and averaged over about 0.1 eV, is highest (1.75) at the lower end of that range. Within 1.5 eV of the Fermi level it is lowest (0.28) at the upper end of that range.", "The remaining notes are on the crystal's structure and ground state.", "Another structure of this formula, one from Alexandria in space group P-1, lies 16 meV per atom below the crystal."]}, "run_times": {"this_property": ["Our DFT code, r²SCAN single point with density of states (11 atoms, 320 k-points, 1,764-point k-mesh for the density of states): 4.1 min on 16 vCPUs (Intel Xeon)."]}}